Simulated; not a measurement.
{"step": "CH2C* + O* → CHC* + OH*", "face": "Rh(100)", "about": "Part of a network of reactions for the thermal atomic layer deposition of Rh on itself. The slab was cut from the crystal at rev-vdW-DF2's lattice (a = 3.811 Å), and is 7.6 Å thick, with its lowest 60% of atoms held. In rev-vdW-DF2 its surface energy is 14% above that of the lowest face that was tried, (111). In rev-vdW-DF2's tests of this slab with Cl, CO and an adatom, a finer k-mesh than the energies' moved an energy of adsorption by up to 0.01 eV (0.6%), a wider cell (where the site was the same) by 0.007 eV (0.4%), and more held layers by 0.02 eV (1.1%), where the percentages are of those energies' mean size.", "method": "Plane-wave PAW DFT in our DFT code. rev-vdW-DF2 made the structures and vibrations, from starts that learned potentials proposed, and r²SCAN+rVV10, optB88-vdW and RPBE are single points on those structures. optB88-vdW is close kin to rev-vdW-DF2, so their agreement shows little, and RPBE has no dispersion, so it binds large fragments too weakly. A star marks what is adsorbed. Each fragment is alone in its cell on a clean face, where a film that grows is crowded and rough. Energies are electronic, with no zero-point energy unless they say so. The slab is Rh80, with its lowest 48 atoms held, in a cell of 1.16 nm² by 22.5 Å, with a dipole correction. Its k-mesh is 2×2 shifted for structures and 3×3 for energies, which are extrapolated from a Gaussian smearing of 0.2 eV. Each energy had a search for lower electronic states. rev-vdW-DF2's also tested for a magnet, and the other methods have spin only where it found one. Wavenumbers are with the slab held still, so by the reduced mass the stretch of a bond to one of its atoms is too low, by up to about half where that atom is much the lighter. Reactants and products are each at their lowest found, and apart, from runs that aren't among those timed here. Atoms count as bonded within 1.22 times the sum of their covalent radii plus 0.1 Å, and hollows of different stacking aren't told apart.", "search": "The learned potential PET-MAD began 18 scans and 40 guesses with the bonds half made, and refined the lowest, which it also tried at 24 other places. Another learned potential climbed from 32 copies of the lowest tops. DFT tried 1 of the lowest paths, and a lower one may exist. Moves between sites and conformers are taken to be faster than the step. One calculator jumped between all these structures, which is the likely cause of any warning on its trajectory's energy.", "known_errors": ["Against 15 barriers of small molecules on Ru, Rh, Ir and NiAl, derived from measurements (three are those of functionals that match molecular beams, one of them RPBE), the mean absolute error was 0.41 eV (46% of the mean size) in rev-vdW-DF2, 0.50 (55%) in r²SCAN+rVV10, 0.35 (39%) in optB88-vdW and 0.16 (18%) in RPBE. On average rev-vdW-DF2 put the 7 from the gas 0.56 eV (77%) too low, the 5 splittings on the surface 0.29 eV (31%) too low and the 3 recombinations 0.28 eV (22%) too high. In rev-vdW-DF2, 29 differences between them of over 0.2 eV (0.87 on average) were 58% off, and 86% had the right sign. So rev-vdW-DF2 missed our pass mark (0.2 eV and 25%, with differences under 50% off and 85% right in sign). RPBE met it. Trends between faces are barely tested. No measured case had a halogen, a precursor or a large ligand, or was on Mo or a silicide.", "A random 162 steps were searched again on PET-MAD alone, about three times as hard and from another seed. In rev-vdW-DF2 its top was over 0.1 eV lower (about 14% of a typical barrier) in 24, and that much higher in 11. Only 10 of the lower ones were converged saddles that lead to the products, and those were at most 0.5 eV lower.", "As a test of the program alone, VASP made r²SCAN+rVV10 single points on the same structures for 1099 steps of smaller fragments without spin. Its barriers differed from our DFT code's by a mean 0.004 eV (0.6% of their mean size), and by at most 0.03."], "outcome": "The top is a saddle that was converged on DFT's forces, with a negative curvature along its mode. DFT relaxations from its two sides gave the structures before and after it. Those could stop at 0.05 eV/Å, so either may be a shelf and no true minimum.", "top_above_the_reactants_eV": {"rev-vdW-DF2": 0.88, "r²SCAN+rVV10": 0.95, "optB88-vdW": 0.96, "RPBE": 0.94, "range": "0.08 eV, 9% of their mean size (0.08 eV without RPBE)"}, "reaction_energy_eV": {"rev-vdW-DF2": -0.18, "r²SCAN+rVV10": -0.22, "optB88-vdW": -0.17, "RPBE": -0.21, "range": "0.05 eV, 26% of their mean size (0.05 eV without RPBE)", "signs": "agree"}, "rates": {"about": "By transition-state theory, at kT/h over the highest in free energy of the top and the two sides, with no tunnelling, diffusion or count of equivalent paths. Where two fragments meet, a constant is per site, and is to be multiplied by both coverages. The adsorbate's atoms vibrate harmonically on a rigid slab, with imaginary modes and those under 50 cm⁻¹ raised to that, which understates the entropy of what is loosely bound.", "°C": [200, 300, 400], "forward": {"rev-vdW-DF2_zero_point_change_to_the_top_eV": -0.16, "rev-vdW-DF2_prefactor_over_the_top_at_300_°C_per_s": "3.4e+12", "log10_rate_constant_per_s": {"rev-vdW-DF2": [4.8, 6.2, 7.2], "r²SCAN+rVV10": [4.0, 5.5, 6.6], "optB88-vdW": [4.0, 5.5, 6.6], "RPBE": [4.1, 5.6, 6.7], "range": [0.8, 0.7, 0.6], "range_without_RPBE": [0.8, 0.7, 0.6]}}, "backward": {"rev-vdW-DF2_zero_point_change_to_the_top_eV": -0.16, "rev-vdW-DF2_prefactor_over_the_top_at_300_°C_per_s": "4.0e+12", "log10_rate_constant_per_s": {"rev-vdW-DF2": [3.0, 4.7, 5.9], "r²SCAN+rVV10": [1.8, 3.7, 5.1], "optB88-vdW": [2.3, 4.1, 5.4], "RPBE": [2.0, 3.9, 5.2], "range": [1.2, 1.0, 0.8], "range_without_RPBE": [1.2, 1.0, 0.8]}}}, "in_rev-vdW-DF2": {"apart": {"CH2C*": "C to 4 Rh; C to 1 Rh", "O*": "O to 4 Rh", "CHC*": "C to 4 Rh; C to 2 Rh", "OH*": "O to 2 Rh"}, "along_the_path": {"before": {"eV_against_the_top_on_the_structures_mesh": -0.74, "parting_C2–H4_Å": 1.1, "forming_H4–O5_Å": 2.92, "bonded": "C to 4 Rh; C to 1 Rh; O to 2 Rh"}, "top": {"eV_against_the_top_on_the_structures_mesh": 0.0, "parting_C2–H4_Å": 1.3, "forming_H4–O5_Å": 1.42, "bonded": "C to 4 Rh; C to 2 Rh; O to 2 Rh"}, "after": {"eV_against_the_top_on_the_structures_mesh": -0.98, "parting_C2–H4_Å": 2.39, "forming_H4–O5_Å": 0.98, "bonded": "C to 4 Rh; C to 2 Rh; O to 2 Rh"}}, "at_the_top": {"bonds_to_the_slab_Å": {"C1–Rh(s)": [2.07, 2.07, 2.12, 2.12], "C2–Rh(s)": [2.19, 2.19], "O5–Rh(s)": [1.95, 1.95]}, "own_bonds_Å": {"C1–C2": 1.41, "C2–H3": 1.1, "C2–H4": 1.3}, "bader_charge_e": -1.08, "bader_charges_e": {"C1": -0.38, "C2": -0.35, "H3": 0.11, "H4": 0.36, "O5": -0.81}, "work_function_eV": {"clean": 5.37, "with_it": 5.26}, "d_band_centre_of_the_bonded_atoms_when_clean_eV": -1.69, "largest_move_of_a_slab_atom_Å": 0.12, "wavenumbers_cm-1": "1167i 147 242 341 358 392 400 440 564 680 814 815 1177 1328 3012", "structure_Å": "C1 0.00 0.00 0.88; C2 0.00 -1.10 1.75; H3 0.00 -1.00 2.85; H4 0.00 -2.38 1.55; O5 0.00 -3.79 1.43; Rh(s) -1.35 1.34 0.06; Rh(s) -1.42 -1.37 0.10; Rh(s) 1.35 1.34 0.06; Rh(s) 1.42 -1.37 0.10; Rh(s) -1.40 -4.07 0.10; Rh(s) 1.40 -4.07 0.10"}}, "run_times": ["a search for a fragment's poses with the learned potential PET-MAD (84 atoms): 254 s on 16 vCPUs (Intel Xeon).", "a search for a step's saddles with the learned potential PET-MAD (85 atoms): 1,126 s on 16 vCPUs (AMD EPYC).", "rev-vdW-DF2 search for a saddle and its ends in our DFT code, with the learned potential PET-MAD choosing the steps (85 atoms): 767 s on 16 vCPUs (AMD EPYC).", "rev-vdW-DF2 relaxation of a slab in our DFT code (80 atoms): 67 s on 16 vCPUs (Intel Xeon).", "rev-vdW-DF2 single point on a slab in our DFT code, with a search for lower electronic states, 3 runs (80 to 85 atoms): 26 to 771 s each on 16 vCPUs (AMD EPYC, Intel Xeon).", "r²SCAN+rVV10 single point on a slab in our DFT code, with a search for lower electronic states, 2 runs (80 to 85 atoms): 305 to 309 s each on 16 vCPUs (AMD EPYC, Intel Xeon).", "optB88-vdW single point on a slab in our DFT code, with a search for lower electronic states, 2 runs (80 to 85 atoms): 75 to 98 s each on 16 vCPUs (AMD EPYC, Intel Xeon).", "RPBE single point on a slab in our DFT code, with a search for lower electronic states, 2 runs (80 to 85 atoms): 41 to 145 s each on 16 vCPUs (Intel Xeon).", "searches for saddles and their ends with a learned potential, and not DFT (85 atoms): 7 s on one shared H100.", "rev-vdW-DF2 force constants of an adsorbate by finite differences in our DFT code (85 atoms): 667 s on 16 vCPUs (AMD EPYC)."]}